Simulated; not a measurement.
{"formula": "C12H12N4", "space_group": "P2_1/c", "property": "Bader charges", "method": {"name": "r²SCAN+rVV10, with Bader's analysis of the density", "program": "our DFT code", "known_error": "In our tests on over 100 crystals, our DFT code's and VASP's mean charges of an element differed by 0.01 e in the median, and by about 0.3 e at most, in perchlorates, where our DFT code's match a calculation with all the electrons."}, "notes": ["Sites are numbered by element in the order of the structure's list, and are given only where an element's atoms differ by 0.05 e or more.", "A Bader charge is not an oxidation state: in a salt it's usually smaller, and in an alloy it also counts how the atoms share the space.", "Our own script averages the atoms' charges, and gives any maximum of the density on a bond between two like atoms of a non-metal or metalloid to those atoms.", "The remaining notes are on the crystal's structure and ground state.", "In a crystal of molecules, the gap in r²SCAN+rVV10 was typically 35 to 45% narrower than by G₀W₀ in our tests."], "structure": {"cell": {"a": 9.49, "b": 5.827, "c": 9.629, "beta": 116.55}, "sites": [["C", "4e", 0.0477, 0.2411, 0.4044], ["C", "4e", 0.065, 0.0392, 0.4923], ["C", "4e", 0.1882, 0.1682, 0.8907], ["C", "4e", 0.208, 0.5837, 0.0695], ["C", "4e", 0.3405, 0.2392, 0.0309], ["C", "4e", 0.3489, 0.0001, 0.5536], ["H", "4e", 0.1788, -0.0176, 0.8765], ["H", "4e", 0.186, 0.2569, 0.2853], ["H", "4e", 0.3455, 0.1541, 0.1343], ["H", "4e", 0.3484, 0.5823, 0.9507], ["H", "4e", 0.4422, 0.1798, 0.0163], ["H", "4e", 0.4563, 0.5523, 0.1545], ["N", "4e", 0.0888, 0.6524, 0.6651], ["N", "4e", 0.2182, 0.7341, 0.6547]], "relaxed_in": "r²SCAN+rVV10", "starting_structure": "a measured one from the Crystallography Open Database"}, "values": {"mean_charges_e": {"C": 0.21, "H": 0.04, "N": -0.74}, "charges_of_unlike_sites_e": {"C1": 0.62, "C2": -0.02, "C3": 0.02, "C4": 0.61, "C5": 0.03, "C6": 0.01}, "mean_basin_volumes_Å3": {"C": 8.3, "H": 6.5, "N": 14.5}}, "ground_state": {"method": "r²SCAN+rVV10", "program": "our DFT code", "energy_above_hull_meV_per_atom": 230, "magnetic_order": "none"}, "notes_on_the_results": {"notes": ["The remaining notes are on the crystal's structure and ground state.", "Its volume ends 6% smaller than in the measured structure from which it began. The calculation leaves out thermal and zero-point expansion."]}, "run_times": {"this_property": ["Our DFT code, r²SCAN+rVV10 single point with Bader charges (56 atoms, 96 k-points): 22 s on 16 vCPUs (AMD EPYC)."]}}